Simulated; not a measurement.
{"subject": "A step of wet etching: the Si–Si bond of SiH(OSiH₃)(SiH₃)–SiH₃, attacked in water by H₂O₂ with HCl, as an oxidant, with 3 further water molecules", "context": "The cluster is a free molecule that stands for one site of silicon's native oxide, with no lattice to hold it. The etchant is met in the SC-2 clean. Clusters and etchants are crossed systematically, so this needn't be a workable etch, and one step's rate isn't a film's etch rate.", "cluster_smiles": "[SiH3]O[SiH:1]([SiH3])[SiH3:2]", "etchant_smiles": "[OH:3][OH:4].Cl", "numbered_atoms": "1 is the centre, 2 leaves it, and 3 or an atom like it attacks, and parts from 4. Protons on N, O, S and halogens are free to move, so the names are of the starting forms.", "total_charge": 0, "method": {"search": "A learned potential (OrbMol-v2), with a correction for the solvent that we fitted to DFT, searched at random for the complexes, intermediates and saddles, with protons passing directly or by way of the other molecules. It kept only paths on which the named etchant breaks the named bond, though a water may bind the centre too, and which leave the cluster's other bonds whole. So an attack by another of the molecules, on another bond or on a capping group may be faster. Most of that search ran on a quicker network that we taught to copy the potential, which then refined the lowest. All structures are closed shells, so no path by way of radicals, or of the solid's own electrons and holes, was searched.", "structures_and_vibrations": "B3LYP-D4 in PySCF, in a C-PCM continuum of water with SMD's radii (but at least 2 Å for metals), then converged the lowest candidates, followed each saddle downhill to both its ends by relaxations in short steps, and gave the vibrations, by differences of its forces. Its basis is def2-SVP on H to F, and def2-TZVP on heavier atoms without the main groups' f functions, with diffuse functions on N, chalcogens and halogens. Every structure, vibration and energy here is from DFT or beyond. ", "energies": "Final energies are single points by PySCF, in the def2-TZVPD basis with density fitting, in SMD's continuum of water at 25 °C, with SMD18's radii for Br and I and at least 2 Å for each metal. Elements past Kr have def2's scalar-relativistic core potentials, and there is no other relativity, no spin–orbit coupling and no counterpoise correction. The second continuum is C-PCM, with 1.2 times the van der Waals radii (1.32 Å for H, and at least 2.4 Å for metals) and no surface tensions. The values in a vacuum are on the same structures. There most ions with two or more negative charges don't bind their last electrons, which only the basis holds in. CCSD(T) is a composite estimate of its basis limit in a vacuum, with ωB97M-V's solvation energy added: Hartree–Fock in quadruple zeta, MP2's correlation extrapolated from triple and quadruple zeta (both by PySCF), and Psi4's DLPNO-CCSD(T) less its local MP2 in triple zeta, with its normal cut-offs, but for a tight one on pairs and looser ones on triples. The bases are jun-cc-pV(n+d)Z for H, B to F and Al to Cl, cc-pwCVnZ for the d block, and aug-cc-pwCVnZ less its highest diffuse shell for the heavier p block, with core potentials from Cu on. The d block's outer cores and the heavier p block's d shells are correlated, and other cores are frozen. On 14 small reactions of ours, the local approximation was 0.014 eV (0.6% of their mean size) from canonical CCSD(T) on average, and at most 0.04 eV (3%), and bound every complex a little too weakly. ωB97M-V was repeated in def2-QZVPPD, as a check of the basis. Psi4 repeated ωB97M-V as a second code, with PCMSolver's IEF-PCM on the same spheres, in the median of five tilings. It began from PySCF's orbitals in a small basis, and took from PySCF SMD's surface tensions and any core potentials' integrals.", "charges_and_bond_orders": "Charges, Wiberg's bond orders (both in intrinsic atomic orbitals) and frontier levels are ωB97M-V's in SMD. Atoms are numbered by their lines in that point's own structure, and angles are in degrees.", "free_energies": "A free energy adds to each method's energy the zero-point and thermal terms of a rigid rotor and harmonic oscillator, with Grimme's free-rotor entropy for soft modes, at 1 mol/L. Each state is the lowest arrangement that was found for it, with no symmetry number or entropy of conformers, so values are for one bond. Changes of conformer and of hydrogen bonds, the moves of protons away from an intermediate's centre or within the reactants' and products' complexes, and a metal's uptake of water are all taken to be fast.", "barriers_and_rates": "The barrier is the largest rise in free energy along the path, from the separate reactants, their complex, or any intermediate that is reached before that rise's top. B3LYP-D4, with estimated thermal terms, judges which minima off the path are so reached. But where such a minimum seemed deep enough to raise the barrier, and its way in lay within about 30 kJ/mol of that top, ωB97M-V at 25 °C settles it for all methods. Every method's barrier is along the path that is lowest by ωB97M-V, which needn't be its own lowest. Rates are Eyring's, with no tunnelling or recrossing. The continuum is that of pure water at 25 °C at every temperature, which is a rough stand-in for a hot or concentrated bath, and its own entropy is counted in the energy. Bringing molecules together costs a gas's entropy here, so a barrier from the separate reactants probably grows too fast with temperature, by roughly 15 kJ/mol in 100 K, and these rates give no reliable activation energy."}, "known_errors": "These calculations missed their check against measurements, in every method. On 31 measured rates of molecules in water, ωB97M-V's barriers are 13 kJ/mol (17%) off on average, which is over a hundredfold in rate. It orders 49 of 53 clearly different pairs of molecules' rates rightly, but its differences are about as far off as the measured ones are large. Against 19 etch rates of Si, Ge and their compounds, each taken as one site's barrier, it's 27 kJ/mol (30%) off, and orders only 16 of 21 clear pairs rightly, so it doesn't predict selectivities. Its 22 activation energies are 30 kJ/mol (51%) too low on average. No molecule tested an oxidation, fluoride's attack on Si, or any bond of Si or Ge but Si–O, and nothing tested HfO₂, ZrO₂, a low-k film or any III–V compound but AlN. For Si–Si and Si–H bonds, ωB97M-V's barriers are 4 kJ/mol (5%) off on average against five etch rates of silicon, in baths with no oxidant. In our oxidations by peroxides, ωB97M-V is on average 14 kJ/mol (about 12% of the barrier) above CCSD(T) at 100 highest saddles whose O–O is over 1.7 Å, by up to 49, but on average level with it at 292 shorter ones. So a barrier with a long O–O is probably too high, and its choice between two mechanisms with unlike O–O lengths is unreliable. The products' complex is the lowest oxidised form that was found, which may lie further steps beyond the last saddle. In our own tests, three new searches in place of the one, with an earlier and less thorough way of following them up, moved 102 barriers by 4 kJ/mol (6%) on average, 13 of them by over 10, and by at most 26. Converging and vibrating the structures again in a triple-zeta basis on every atom moved 21 smaller cases' barriers by 1.2 kJ/mol (1.4%) on average, and by at most 4. The forces leave out the grid's response. Adding it, on a finer grid, moved 34 structures' free energies by 0.3 kJ/mol on average (0.4% of a typical barrier), and by at most 3.", "separate_reactants": {"about": "The zero of every level is the cluster alone at 1 mol/L, and the etchant together with its waters at 1 mol/L, each in the continuum. That leaves out the coming together of Cl⁻, H₃O⁺ and H₂O₂ from a dilute bath, whose free energy is +42 kJ/mol by ωB97M-V at 1 mol/L, from three waters round each.", "cluster": {"centre": "Si3", "centre's_charge": 0.69, "centre's_neighbours": [{"atoms": "Si3–Si5", "group": "SiH₃, which leaves", "length_ang": 2.353, "bond_order": 0.96, "charge": 0.36}, {"atoms": "Si3–O2", "group": "O(Si)", "length_ang": 1.66, "bond_order": 0.72, "charge": -1.01, "hydrogen_bonds_accepted": 0, "angle_from_the_leaving_atom": 110}, {"atoms": "Si3–Si4", "group": "SiH₃", "length_ang": 2.354, "bond_order": 0.96, "charge": 0.35, "angle_from_the_leaving_atom": 111}, {"atoms": "Si3–H9", "group": "H", "length_ang": 1.487, "bond_order": 0.92, "charge": -0.14, "angle_from_the_leaving_atom": 110}], "highest_filled_eV": -9.36, "lowest_empty_eV": 0.817}, "etchant_with_its_waters": {"molecules": "H₂O₂ + Cl⁻ + H₃O⁺ + 2 H₂O", "highest_filled_eV": -9.955}}, "mechanism": "oxidation in one step", "lowest_path_found": [{"point": "the reactants' complex", "molecules": "Si₄H₁₀O + H₂O₂ + Cl⁻ + H₃O⁺ + 2 H₂O", "free_energy_at_25_C_kJ_per_mol": {"ωB97M-V": 31.2, "PBE0-D3(BJ)": 28.7, "r²SCAN-D4": 30.6, "LC-ωPBE-D3(BJ)": 30.3, "ωB97M-V in C-PCM": 36.4}, "energy_without_thermal_terms_by_ωB97M-V_kJ_per_mol": -26.9, "centre": "Si3", "centre's_charge": 0.64, "centre's_neighbours": [{"atoms": "Si3–Si5", "group": "SiH₃, which leaves", "length_ang": 2.35, "bond_order": 0.97, "charge": 0.38}, {"atoms": "Si3–O2", "group": "O(Si)", "length_ang": 1.685, "bond_order": 0.69, "charge": -0.99, "hydrogen_bonds_accepted": 1, "angle_from_the_leaving_atom": 109}, {"atoms": "Si3–Si4", "group": "SiH₃", "length_ang": 2.35, "bond_order": 0.97, "charge": 0.38, "angle_from_the_leaving_atom": 113}, {"atoms": "Si3–H15", "group": "H", "length_ang": 1.489, "bond_order": 0.92, "charge": -0.13, "angle_from_the_leaving_atom": 110}]}, {"point": "saddle 1", "what": "Between the two ends of its descents, Si3–O7 forms, Si5–O7 forms, Si3–Si5 breaks, O6–O7 breaks, H22 moves from O9 to O6 and H23 moves from O7 to O10.", "unstable_mode_per_cm": "373i", "that_mode_mostly_changes": ["O6–O7", "O9–H22", "Si5–O7", "Si3–O7", "O6–H22"], "free_energy_at_25_C_kJ_per_mol": {"ωB97M-V": 113.2, "PBE0-D3(BJ)": 107.1, "r²SCAN-D4": 80.8, "LC-ωPBE-D3(BJ)": 129.1, "ωB97M-V in C-PCM": 119.1}, "energy_without_thermal_terms_by_ωB97M-V_kJ_per_mol": 62.7, "centre": "Si3", "centre's_charge": 0.81, "centre's_neighbours": [{"atoms": "Si3–Si5", "group": "SiH₃, which leaves", "length_ang": 2.398, "bond_order": 0.82, "charge": 0.34}, {"atoms": "Si3–O2", "group": "O(Si)", "length_ang": 1.689, "bond_order": 0.66, "charge": -1.02, "hydrogen_bonds_accepted": 0, "angle_from_the_leaving_atom": 128}, {"atoms": "Si3–Si4", "group": "SiH₃", "length_ang": 2.348, "bond_order": 0.94, "charge": 0.33, "angle_from_the_leaving_atom": 116}, {"atoms": "Si3–O7", "group": "O(O)", "length_ang": 1.861, "bond_order": 0.42, "charge": -0.5, "hydrogen_bonds_accepted": 1, "angle_from_the_leaving_atom": 79}, {"atoms": "Si3–H15", "group": "H", "length_ang": 1.551, "bond_order": 0.73, "charge": -0.26, "angle_from_the_leaving_atom": 85}], "other_changing_bonds": [{"atoms": "Si5–O7", "length_ang": 2.738, "bond_order": 0.1}, {"atoms": "O6–O7", "length_ang": 1.559, "bond_order": 0.85}, {"atoms": "O6–H22", "length_ang": 1.096, "bond_order": 0.54}, {"atoms": "O7–H23", "length_ang": 1.578, "bond_order": 0.16}, {"atoms": "O9–H22", "length_ang": 1.372, "bond_order": 0.29}, {"atoms": "O10–H23", "length_ang": 1.023, "bond_order": 0.67}]}, {"point": "the products' complex", "molecules": "Si₄H₁₀O₂ + H₃O⁺ + Cl⁻ + 3 H₂O", "free_energy_at_25_C_kJ_per_mol": {"ωB97M-V": -501.3, "PBE0-D3(BJ)": -477.3, "r²SCAN-D4": -488.3, "LC-ωPBE-D3(BJ)": -491.9, "ωB97M-V in C-PCM": -506.7}, "energy_without_thermal_terms_by_ωB97M-V_kJ_per_mol": -564.6, "centre": "Si3", "centre's_charge": 1.19, "centre's_neighbours": [{"atoms": "Si3–Si5", "group": "SiH₃(O), which leaves", "length_ang": 3.093, "bond_order": 0, "charge": 1.01}, {"atoms": "Si3–O2", "group": "O(Si)", "length_ang": 1.655, "bond_order": 0.71, "charge": -1.0, "hydrogen_bonds_accepted": 1}, {"atoms": "Si3–Si4", "group": "SiH₃", "length_ang": 2.344, "bond_order": 0.95, "charge": 0.36}, {"atoms": "Si3–O7", "group": "O(Si)", "length_ang": 1.655, "bond_order": 0.72, "charge": -1.0, "hydrogen_bonds_accepted": 1}, {"atoms": "Si3–H15", "group": "H", "length_ang": 1.483, "bond_order": 0.87, "charge": -0.17}]}], "barrier": {"at_25_C_kJ_per_mol": {"ωB97M-V": 113.2, "PBE0-D3(BJ)": 107.1, "r²SCAN-D4": 80.8, "LC-ωPBE-D3(BJ)": 129.1, "ωB97M-V in C-PCM": 119.1}, "range_over_the_methods_kJ_per_mol": 48.3, "that_range_as_percent_of_ωB97M-V's_barrier": 43, "by_ωB97M-V_it_runs": "from the separate reactants to saddle 1", "its_parts_by_ωB97M-V_kJ_per_mol": {"energy_in_a_vacuum": 120.6, "the_continuum": -58.0, "zero_point_energy": -4.2, "thermal_enthalpy": -0.4, "minus_T_times_entropy": 55.2}, "the_same_rise_by_the_structures'_B3LYP-D4_kJ_per_mol": 110.9, "the_same_rise_in_repeats_kJ_per_mol": {"ωB97M-V/def2-QZVPPD": 115.7, "ωB97M-V by Psi4": 113.4}}, "rates": [{"celsius": 25, "barrier_by_ωB97M-V_kJ_per_mol": 113.2, "log10_of_the_rate_per_second_with_1_mol_per_L_of_etchant_with_its_parts_together": {"ωB97M-V": -7.0, "PBE0-D3(BJ)": -6.0, "r²SCAN-D4": -1.4, "LC-ωPBE-D3(BJ)": -9.8, "ωB97M-V in C-PCM": -8.1}}, {"celsius": 80, "barrier_by_ωB97M-V_kJ_per_mol": 123.7, "log10_of_the_rate_per_second_with_1_mol_per_L_of_etchant_with_its_parts_together": {"ωB97M-V": -5.4, "PBE0-D3(BJ)": -4.5, "r²SCAN-D4": -0.6, "LC-ωPBE-D3(BJ)": -7.8, "ωB97M-V in C-PCM": -6.3}}], "another_path": {"mechanism": "oxidation in several steps", "points": ["the reactants' complex", {"point": "saddle 2", "what": "Between the two ends of its descents, Si3–O7 forms and H23 moves from O7 to O10.", "unstable_mode_per_cm": "335i", "that_mode_mostly_changes": ["O7–H23", "O10–H23"], "free_energy_at_25_C_kJ_per_mol": {"ωB97M-V": 94.3, "PBE0-D3(BJ)": 91.6, "r²SCAN-D4": 83.8, "LC-ωPBE-D3(BJ)": 94.9, "ωB97M-V in C-PCM": 98.5}, "energy_without_thermal_terms_by_ωB97M-V_kJ_per_mol": 38.2, "note": "By ωB97M-V, with the thermal terms, it lies under a neighbouring minimum, and so is no barrier from that side.", "centre": "Si3", "centre's_charge": 0.7, "centre's_neighbours": [{"atoms": "Si3–Si5", "group": "SiH₃, which leaves", "length_ang": 2.353, "bond_order": 0.94, "charge": 0.35}, {"atoms": "Si3–O2", "group": "O(Si)", "length_ang": 1.73, "bond_order": 0.63, "charge": -0.96, "hydrogen_bonds_accepted": 1, "angle_from_the_leaving_atom": 121}, {"atoms": "Si3–Si4", "group": "SiH₃", "length_ang": 2.351, "bond_order": 0.95, "charge": 0.37, "angle_from_the_leaving_atom": 119}, {"atoms": "Si3–O7", "group": "O(O)", "length_ang": 2.061, "bond_order": 0.29, "charge": -0.47, "hydrogen_bonds_accepted": 1, "angle_from_the_leaving_atom": 85}, {"atoms": "Si3–H15", "group": "H", "length_ang": 1.543, "bond_order": 0.76, "charge": -0.25, "angle_from_the_leaving_atom": 92}], "other_changing_bonds": [{"atoms": "O7–H23", "length_ang": 1.3, "bond_order": 0.34}, {"atoms": "O10–H23", "length_ang": 1.14, "bond_order": 0.49}]}, {"point": "intermediate 1", "what": "an adduct", "molecules": "Si₄H₁₁O₃⁻ + Cl⁻ + 2 H₃O⁺ + H₂O", "free_energy_at_25_C_kJ_per_mol": {"ωB97M-V": 96.8, "PBE0-D3(BJ)": 93.5, "r²SCAN-D4": 85.0, "LC-ωPBE-D3(BJ)": 98.9, "ωB97M-V in C-PCM": 103.3}, "energy_without_thermal_terms_by_ωB97M-V_kJ_per_mol": 35.5, "centre": "Si3", "centre's_charge": 0.74, "centre's_neighbours": [{"atoms": "Si3–Si5", "group": "SiH₃, which leaves", "length_ang": 2.358, "bond_order": 0.92, "charge": 0.34}, {"atoms": "Si3–O2", "group": "O(Si)", "length_ang": 1.741, "bond_order": 0.61, "charge": -0.96, "hydrogen_bonds_accepted": 1, "angle_from_the_leaving_atom": 123}, {"atoms": "Si3–Si4", "group": "SiH₃", "length_ang": 2.353, "bond_order": 0.94, "charge": 0.35, "angle_from_the_leaving_atom": 118}, {"atoms": "Si3–O7", "group": "O(O)", "length_ang": 1.927, "bond_order": 0.38, "charge": -0.5, "hydrogen_bonds_accepted": 1, "angle_from_the_leaving_atom": 87}, {"atoms": "Si3–H15", "group": "H", "length_ang": 1.557, "bond_order": 0.73, "charge": -0.27, "angle_from_the_leaving_atom": 89}]}, {"point": "saddle 3", "what": "Between the two ends of its descents, Si5–O7 forms, Si3–Si5 breaks, O6–O7 breaks and H22 moves from O9 to O6.", "unstable_mode_per_cm": "529i", "that_mode_mostly_changes": ["O6–O7", "O6–H22", "Si5–O7"], "free_energy_at_25_C_kJ_per_mol": {"ωB97M-V": 127.2, "PBE0-D3(BJ)": 111.1, "r²SCAN-D4": 76.3, "LC-ωPBE-D3(BJ)": 147.8, "ωB97M-V in C-PCM": 131.9}, "energy_without_thermal_terms_by_ωB97M-V_kJ_per_mol": 68.1, "centre": "Si3", "centre's_charge": 0.85, "centre's_neighbours": [{"atoms": "Si3–Si5", "group": "SiH₃, which leaves", "length_ang": 2.426, "bond_order": 0.74, "charge": 0.36}, {"atoms": "Si3–O2", "group": "O(Si)", "length_ang": 1.725, "bond_order": 0.61, "charge": -0.98, "hydrogen_bonds_accepted": 1, "angle_from_the_leaving_atom": 129}, {"atoms": "Si3–Si4", "group": "SiH₃", "length_ang": 2.348, "bond_order": 0.94, "charge": 0.33, "angle_from_the_leaving_atom": 117}, {"atoms": "Si3–O7", "group": "O(O)", "length_ang": 1.782, "bond_order": 0.52, "charge": -0.55, "hydrogen_bonds_accepted": 1, "angle_from_the_leaving_atom": 76}, {"atoms": "Si3–H15", "group": "H", "length_ang": 1.549, "bond_order": 0.72, "charge": -0.25, "angle_from_the_leaving_atom": 83}], "other_changing_bonds": [{"atoms": "Si5–O7", "length_ang": 2.63, "bond_order": 0.14}, {"atoms": "O6–O7", "length_ang": 1.65, "bond_order": 0.78}, {"atoms": "O6–H22", "length_ang": 1.435, "bond_order": 0.24}, {"atoms": "O9–H22", "length_ang": 1.061, "bond_order": 0.59}]}, "the products' complex"], "barrier_at_25_C_kJ_per_mol": {"ωB97M-V": 127.2, "PBE0-D3(BJ)": 111.1, "r²SCAN-D4": 85.0, "LC-ωPBE-D3(BJ)": 147.8, "ωB97M-V in C-PCM": 131.9}}, "net_reaction": {"about": "That bond's reaction with the neutral reagent, between separate molecules in the continuum with no explicit water, each at 1 mol/L but for water, which is pure. The path's own products may differ from these, as by taking up water. Against eight measured equilibria, ωB97M-V's net reactions are 28 kJ/mol (109%) too favourable for the four in which HF replaces a borate's OH, and 6 (47%) off on average for the rest.", "smiles": "OO + [SiH3]O[SiH]([SiH3])[SiH3] >> O + [SiH3]O[SiH]([SiH3])O[SiH3]", "free_energy_at_25_C_kJ_per_mol": {"ωB97M-V": -528.1, "PBE0-D3(BJ)": -501.1, "r²SCAN-D4": -515.2, "LC-ωPBE-D3(BJ)": -516.8, "CCSD(T)": -537.2, "ωB97M-V in C-PCM": -530.3}, "energy_without_thermal_terms_by_ωB97M-V_kJ_per_mol": -543.8}, "other_saddles_or_held_points": {"about": "These are the structures' own B3LYP-D4 energies, with no thermal terms, above the reactants' complex. None is on the paths above.", "list": [{"between": ["the reactants' complex", "an adduct"], "is_a_saddle": true, "energy_kJ_per_mol": 52.1, "changing_bonds_ang": ["O–Si 1.87", "O–H 1.23", "Si–O 2.13", "O–H 1.19"]}, {"between": ["an adduct", "a side reaction's product"], "is_a_saddle": true, "energy_kJ_per_mol": 74.4, "changing_bonds_ang": ["O–Si 2.73", "O–H 1.25", "O–H 1.06", "Cl–H 1.52", "O–H 1.43"]}]}, "starts_in_the_search": 8735, "series": ["SiH–SiH₃, with SiH₃ or OSiH₃ on the centre, in which what changes is the number of OSiH₃ groups on the centre", "SiH(OSiH₃)(SiH₃)–SiH₃ with each etchant"], "structures_ang": {"the separate cluster": ["Si -1.988 0.115 1.607", "O -0.361 0.259 1.408", "Si 0.910 0.146 0.347", "Si 0.977 -1.999 -0.621", "Si 0.717 1.803 -1.314", "H -2.421 -1.257 1.243", "H -2.692 1.095 0.742", "H -2.300 0.384 3.029", "H 2.152 0.371 1.133", "H 2.162 -2.101 -1.514", "H 1.068 -3.056 0.421", "H -0.248 -2.240 -1.430", "H 0.690 3.165 -0.717", "H -0.537 1.604 -2.089", "H 1.871 1.711 -2.247"], "the reactants' complex": ["Si 2.515 0.087 1.235", "O 1.293 -0.842 0.579", "Si 1.278 -2.238 -0.365", "Si 0.437 -3.989 0.957", "Si -0.026 -1.849 -2.280", "O -1.286 -0.005 1.087", "O -1.172 0.911 2.188", "Cl 0.183 3.514 1.217", "O -1.985 1.310 -1.062", "O -2.678 3.570 -0.078", "O 0.352 2.179 -1.618", "H 2.880 1.161 0.285", "H 3.689 -0.786 1.478", "H 2.018 0.656 2.504", "H 2.683 -2.525 -0.765", "H 0.407 -5.249 0.169", "H -0.946 -3.665 1.397", "H 1.287 -4.188 2.161", "H 0.050 -3.045 -3.160", "H 0.471 -0.663 -3.024", "H -1.444 -1.622 -1.901", "H -0.359 -0.329 0.950", "H -0.749 1.725 1.793", "H 1.041 1.499 -1.681", "H -1.784 0.751 -0.241", "H -2.385 2.188 -0.700", "H -1.835 3.710 0.420", "H -3.372 3.529 0.598", "H 0.487 2.616 -0.741", "H -1.050 1.588 -1.402"], "saddle 1": ["Si -2.655 1.735 0.712", "O -1.158 1.121 0.417", "Si 0.017 1.570 -0.711", "Si 1.561 3.181 0.019", "Si 0.426 0.637 -2.882", "O 1.367 -0.153 1.234", "O 1.021 0.066 -0.271", "Cl 3.216 -2.490 0.930", "O -0.541 -1.280 2.319", "O 0.800 -2.445 -0.802", "O -1.295 -3.207 0.505", "H -3.212 1.007 1.877", "H -3.551 1.543 -0.457", "H -2.593 3.185 1.029", "H -0.906 2.569 -1.455", "H 2.807 2.649 0.638", "H 0.935 4.100 1.015", "H 1.968 4.027 -1.140", "H 0.831 1.821 -3.693", "H -0.879 0.155 -3.419", "H 1.426 -0.436 -3.132", "H 0.499 -0.644 1.690", "H 0.764 -1.427 -0.714", "H 2.093 -0.867 1.186", "H -0.215 -1.722 3.120", "H -0.876 -2.001 1.731", "H 1.617 -2.686 -0.251", "H -0.025 -2.809 -0.321", "H -2.132 -3.064 0.031", "H -1.310 -4.135 0.795"], "the products' complex": ["Si -3.460 0.961 0.313", "O -1.805 1.128 0.283", "Si -0.619 1.931 -0.546", "Si 0.753 3.015 1.014", "Si -0.084 -0.490 -2.396", "O 1.930 -1.242 1.309", "O 0.245 0.800 -1.391", "Cl -1.414 -3.648 0.802", "O -0.524 -0.891 1.898", "O 2.836 0.575 -0.292", "O 1.561 -3.434 0.034", "H -3.760 -0.469 0.541", "H -4.015 1.414 -0.984", "H -4.007 1.781 1.418", "H -1.279 2.839 -1.515", "H 1.242 2.044 2.025", "H -0.073 4.048 1.693", "H 1.905 3.675 0.350", "H -0.227 0.005 -3.785", "H -1.337 -1.145 -1.960", "H 1.059 -1.422 -2.298", "H 0.953 -1.002 1.553", "H 2.064 0.722 -0.876", "H 1.854 -2.118 0.771", "H -0.893 -1.749 1.561", "H -0.972 -0.197 1.376", "H 2.306 -0.527 0.686", "H 3.546 0.256 -0.871", "H 0.592 -3.571 0.212", "H 1.624 -3.287 -0.924"], "saddle 2": ["Si -2.694 0.504 -0.631", "O -1.183 0.467 0.084", "Si 0.174 1.317 -0.570", "Si 1.006 3.184 0.591", "Si 1.439 0.418 -2.339", "O 1.305 0.487 2.046", "O 1.332 0.117 0.641", "Cl -0.954 -3.316 2.639", "O -1.058 -0.393 2.505", "O 0.998 -2.295 0.520", "O -0.229 -2.886 -1.719", "H -3.521 -0.440 0.155", "H -2.603 0.050 -2.038", "H -3.285 1.860 -0.571", "H -0.724 2.113 -1.540", "H 2.412 3.056 1.061", "H 0.156 3.517 1.769", "H 0.951 4.360 -0.324", "H 2.119 1.580 -2.980", "H 0.535 -0.177 -3.363", "H 2.480 -0.592 -2.009", "H -0.094 -0.125 2.628", "H 1.126 -1.166 0.608", "H 2.202 0.261 2.352", "H -1.088 -1.419 2.565", "H -1.208 -0.123 1.529", "H 0.390 -2.640 1.235", "H 0.539 -2.496 -0.357", "H -0.890 -2.235 -2.006", "H 0.366 -2.988 -2.480"], "intermediate 1": ["Si -2.681 0.599 -0.597", "O -1.181 0.456 0.126", "Si 0.224 1.263 -0.511", "Si 0.972 3.230 0.544", "Si 1.484 0.402 -2.309", "O 1.245 0.525 2.050", "O 1.307 0.156 0.636", "Cl -0.824 -3.427 2.615", "O -1.057 -0.487 2.492", "O 1.005 -2.348 0.483", "O -0.262 -2.881 -1.689", "H -3.571 -0.289 0.188", "H -2.628 0.135 -2.003", "H -3.190 1.987 -0.535", "H -0.680 2.022 -1.526", "H 2.336 3.168 1.137", "H 0.036 3.655 1.625", "H 0.981 4.332 -0.461", "H 2.090 1.591 -2.977", "H 0.581 -0.236 -3.309", "H 2.585 -0.561 -2.025", "H -0.104 -0.180 2.620", "H 1.105 -1.307 0.587", "H 2.144 0.322 2.361", "H -1.048 -1.507 2.539", "H -1.211 -0.196 1.516", "H 0.422 -2.712 1.221", "H 0.514 -2.536 -0.396", "H -0.907 -2.199 -1.939", "H 0.317 -2.977 -2.463"], "saddle 3": ["Si -3.332 1.046 -0.049", "O -1.731 0.635 0.177", "Si -0.441 1.250 -0.788", "Si 0.409 3.309 -0.045", "Si 0.575 0.267 -2.760", "O 1.095 0.108 1.480", "O 0.790 0.135 -0.142", "Cl -1.067 -3.809 1.088", "O -1.045 -0.973 2.063", "O 3.059 -1.980 1.301", "O 1.112 -2.413 -0.343", "H -3.510 2.516 0.001", "H -4.068 0.412 1.070", "H -3.833 0.522 -1.340", "H -1.438 1.833 -1.820", "H -0.619 4.046 0.745", "H 0.729 4.155 -1.230", "H 1.638 3.226 0.793", "H 0.775 1.466 -3.624", "H -0.468 -0.586 -3.396", "H 1.847 -0.502 -2.753", "H -0.049 -0.627 1.940", "H 3.160 -2.545 2.085", "H 1.895 -0.464 1.477", "H -1.085 -1.939 1.769", "H -1.483 -0.417 1.335", "H 3.950 -1.897 0.922", "H 1.920 -2.421 0.275", "H 0.364 -2.931 0.121", "H 0.849 -1.423 -0.353"]}, "run_times": ["search by a learned potential (OrbMol-v2) plus a model of solvation (30 atoms): 792 s on 32 vCPUs (Intel Xeon).", "convergence of saddles, with the descents to their ends, by B3LYP-D4 in C-PCM water, in PySCF, 9 runs (30 atoms): 113 to 2,223 s each on 16 vCPUs (AMD EPYC, Intel Xeon).", "relaxation of the lowest candidates by B3LYP-D4 in C-PCM water, in PySCF, 4 runs (30 atoms): 84 to 764 s each on 16 vCPUs (AMD EPYC, Intel Xeon).", "vibrations by B3LYP-D4 in C-PCM water, in PySCF, 6 runs (30 atoms): 746 to 1,665 s each on 32 vCPUs (AMD EPYC, Intel Xeon).", "def2-TZVPD single points in PySCF, in four functionals in SMD water, and in ωB97M-V also in C-PCM and a vacuum, 7 runs (30 atoms): 789 to 942 s each on 8 vCPUs (AMD EPYC, Intel Xeon).", "search by a learned potential (OrbMol-v2) plus a model of solvation, 3 runs (15 to 16 atoms): 148 to 351 s each on 16 vCPUs (AMD EPYC).", "relaxation of the lowest candidates by B3LYP-D4 in C-PCM water, in PySCF, 5 runs (3 to 16 atoms): 17 to 212 s each on 4 vCPUs (AMD EPYC).", "vibrations by B3LYP-D4 in C-PCM water, in PySCF, 2 runs (15 to 16 atoms): 169 to 179 s each on 16 vCPUs (AMD EPYC, Intel Xeon).", "vibrations by B3LYP-D4 in C-PCM water, in PySCF, 3 runs (3 to 15 atoms): 7 to 344 s each on 4 vCPUs (AMD EPYC).", "search by a learned potential (OrbMol-v2) plus a model of solvation, 2 runs (3 to 4 atoms): 10 to 60 s each on 4 vCPUs (AMD EPYC).", "ωB97M-V/def2-QZVPPD single point in SMD water, in PySCF, 6 runs (30 atoms): 389 to 711 s each on 16 vCPUs (AMD EPYC, Intel Xeon).", "def2-TZVPD single points in PySCF, in four functionals in SMD water, and in ωB97M-V also in C-PCM and a vacuum, 5 runs (3 to 16 atoms): 18 to 184 s each on 4 vCPUs (AMD EPYC).", "ωB97M-V/def2-QZVPPD single point in SMD water, in PySCF, 2 runs (15 atoms): 131 to 198 s each on 4 vCPUs (AMD EPYC, Intel Xeon)."]}